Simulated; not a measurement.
{"formula": "RbZn2NpBr8", "space_group": "R-3", "property": "magnetic ground state among collinear orders", "method": {"name": "r²SCAN+rVV10", "program": "dft", "known_error": "On compounds of Ce, Yb and the actinides in our tests, it told rightly whether a magnet has a net moment or is an antiferromagnet in 29 of 41, and gave moments to 30 of 43 that have no magnetic order."}, "notes": ["The moments are spins alone, and a site's is that within a sphere whose radius is about 0.4 of its atom's shortest bond.", "The values with spin–orbit coupling rest on a further run, with no atom moved and the spins started along c. All the others leave it out. A small change in an actinide's spin doesn't show that the coupling matters little.", "A partly filled 5f shell has several states in r²SCAN, and a calculation can end in one that is up to 0.1 eV per atom above the lowest, with another gap and another ranking of the magnetic orders.", "The moments on neptunium are the spins alone, without the orbital moment, which opposes the spin and is usually as large or larger. The real moments on neptunium, and their order, may be quite different, or they may vanish.", "r²SCAN puts the filled 5f levels of neptunium too high and the empty ones too low, so the real gap may be much wider than r²SCAN's, as it was by 1.5 to 2 eV in our tests of three dioxides."], "caution": "Some of these results are doubtful; see the notes after them.", "values": {"magnetic_order": "ferromagnetic", "kind_of_order_is_decided_in_this_method": false, "net_moment_μB_per_formula_unit": 4.0, "magnetisation_T": 0.12, "site_moments_μB": {"Np": 3.77}, "with_spin_orbit": {"sizes_of_spin_moments_μB": {"Np": 3.63}, "net_spin_moment_μB_per_formula_unit": 3.88}, "without_it_on_the_same_k_points": {"sizes_of_spin_moments_μB": {"Np": 3.77}, "net_spin_moment_μB_per_formula_unit": 4.0}, "list_of_orders": [{"order": "parallel spins", "energy_meV_per_magnetic_atom": 0}, {"order": "spins opposed in 2/3 of the Np–Np pairs at 6.73 Å and 1/3 at 10.53 Å", "energy_meV_per_magnetic_atom": 0.2}, {"order": "spins opposed in none of the Np–Np pairs at 6.73 Å and all at 10.53 Å", "energy_meV_per_magnetic_atom": 0.2}, {"order": "spins opposed in 2/3 of the Np–Np pairs at 6.73 Å and 2/3 at 10.53 Å", "energy_meV_per_magnetic_atom": 0.2}]}, "structure": {"cell": {"a": 6.732, "c": 29.35}, "sites": [["Rb", "3a", 0, 0, 0], ["Zn", "6c", 0, 0, 0.2557], ["Np", "3b", 0, 0, 0.5], ["Br", "6c", 0, 0, 0.3346], ["Br", "18f", -0.0066, 0.3132, 0.1082]], "relaxed_in": "r²SCAN+rVV10", "starting_structure": "a calculated one from the Alexandria database"}, "ground_state": {"method": "r²SCAN+rVV10", "program": "dft", "energy_above_hull_meV_per_atom": 54}, "notes_on_the_results": {"notes": ["By their coarse meshes of k-points, the list's energies can be several meV off.", "The lowest orders that were compared lie within 1 meV per magnetic atom of each other, so in this method the crystal would order only below about 10 K, if at all, unless other pairs of spins couple more strongly.", "The magnetic order is undecided, since the lowest states are too close to rank with confidence. One of them has opposed spins and no net moment, and the values are for another.", "This is the lowest state found from seven collinear starts. The list's distances and energies, per Np, are from rougher runs with fewer k-points, on the structure relaxed from parallel spins. With the full k-points, and relaxed only where that promised a gain, the best other state lies within 0.1 meV per Np of it."]}}